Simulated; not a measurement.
{"title": "On fluorinated monoclinic HfO₂(-111), with 18.3 F per nm², one Hf atom takes 2 N₂H₄", "sort": "ligand addition", "process": "A model of a step in thermal atomic layer etching. Materials and reagents are varied systematically, so this pair needn't be a known or workable etch.", "surface": "fluorinated monoclinic HfO₂(-111), with 18.3 F per nm². The reacting atom is one of the top Hf atoms, chosen for its bonds to F. As prepared it has 5 F and 3 O as neighbours, of which 1 F is terminal. But the starting surface here is a rebuilt form that a search found, 1.19 eV below the prepared one in r²SCAN+rVV10, in which the Hf atom has already come out onto the surface, 6.3 Å from its site, and has 6 F as neighbours. An O and an F have also traded sites 8 Å from that atom, which gives 0.2 eV of that gain.", "notation": "Each energy is that of its equation's right side less the left, so it's negative where energy is released. What isn't in square brackets is a gas.", "series": [{"series": "On fluorides and fluorinated surfaces, a metal atom takes 2 N₂H₄", "what_changes": "the surface", "here": "fluorinated monoclinic HfO₂(-111), with 18.3 F per nm²"}, {"series": "On fluorinated monoclinic HfO₂(-111), with 18.3 F per nm², one Hf atom takes 2 of a neutral base", "what_changes": "the ligand", "here": "N₂H₄"}, {"series": "On fluorinated monoclinic HfO₂(-111), with 18.3 F per nm², one Hf atom takes one N₂H₄ after another", "what_changes": "their number", "here": 2}], "method": {"slab": "The slab was cut from the bulk crystal, with 3 trilayers, of which the lowest is held. Some of the top layer's O were each exchanged for two F, at places that were sought with the learned potential PET-MAD and ranked in r²SCAN+rVV10. That layer is an oxyfluoride, with about a quarter of the F below the surface. Its back has the same ending, which is held too. For this record DFT relaxed all but the 48 held atoms of the slab's 132 (Hf₃₆O₄₈F₄₈), in a periodic cell of 11.87 by 12.09 Å at 114° (1.31 nm²) that is 30 Å high.", "dft": "Plane-wave PAW DFT in our DFT code, with a cutoff of 570 eV (around which the plane waves fade out), the Γ point alone, Gaussian smearing of 0.02 eV and a dipole correction. Each gas is one molecule in a box, at the same cutoff. Structures were converged on r²SCAN+rVV10's own forces, to 0.03 eV/Å unless a doubt says otherwise, by our optimiser, in which a learned potential only chooses the next point. Each energy is then a single point with a search for lower electronic states, magnetic ones included. The values in HSE06-D3(BJ), rev-vdW-DF2, RPBE and ωB97M-V are such single points on r²SCAN+rVV10's structures, and not those methods' own minima or saddles. RPBE has no dispersion term, so can put a state that dispersion binds, as it does a large adsorbed molecule, far too high.", "search": "Each changed surface was searched with the potential PET-MAD-S 1.6, learned from r²SCAN without spin, with D3(BJ) added, in 576 to 816 relaxations from random starts, short hot dynamics, ligands placed anew and hops of anions. Only forms in which every ligand is whole and bonded to the reacting atom, and no other metal atom has moved by over 1.6 Å, were counted. Those counts include a deeper search, from new starts and with more moves of anions, for the starting surface, the surface with 1 N₂H₄ on its Hf atom, the surface with 2 N₂H₄ on its Hf atom and the surface without its Hf atom and 4 F. The prepared surface stays the start unless DFT puts another form over 0.1 eV lower. A further search began from a form of the state before that DFT had relaxed. More starts were then made from these states' forms and their relatives' (with other ligands, or more or fewer, on this slab or a like one), and most were first relaxed and ranked with a second learned potential. Such a start led DFT to the given form of [the starting surface], [the surface with 1 N₂H₄ on its Hf atom], [the surface with 2 N₂H₄ on its Hf atom] and [the surface without its Hf atom and 4 F]. This record's counts and times leave out that ranking, and the starts that weren't kept. Molecules' shapes and spins were searched with the learned potential OrbMol-v2. DFT relaxed the lowest one or few of each, and its own lowest is given. A lower form may exist."}, "known_errors": ["This sort of step hasn't been checked against measurements on surfaces.", "A search with twice the effort and another seed led DFT to a form of one of the changed surfaces over 0.1 eV lower in 11 of 46 repeated cases (by up to 1.33 eV). Those repeats were made without any deeper search. On halides, slabs with 1.5 to 2.1 times the atoms changed 12 cases' energies by 0.076 eV on average (2.1% of their mean size), and by at most 0.22. VASP, on the same structures and where it found the same total moments, changed 26 cases' energies by 0.035 eV on average (1.3% of their mean size), and by at most 0.18. A finer k-mesh changed 24 cases' energies by 0.007 eV on average (0.2% of their mean size), and by at most 0.08.", "With two or more ligands on the atom, one search alone can miss a far lower form. ", "Molecules and crystals passed our check of the changes between like cases, against measured or tabulated enthalpies, which include the vibrations that these energies lack. r²SCAN+rVV10's mean errors, with their shares of the enthalpies' mean size, were 0.17 eV (5%) for 19 sublimations of halides, 0.10 eV (9%) for 13 gaseous dimers and adducts, 0.31 eV (33%) for 9 gas reactions that each exchange two to four F for Cl (half of it from InF₃ alone) and 0.33 eV (35%) for 4 reactions that form gaseous acetylacetonates. In the first two groups its values mostly lie above the enthalpies. On r²SCAN+rVV10's structures the four shares were 4, 8, 50 and 52% in HSE06-D3(BJ); 11, 10, 39 and 46% in rev-vdW-DF2; 43, 42, 41 and 53% in RPBE; 4, 5, 35 and 24% in ωB97M-V.", "Energies are electronic ones, extrapolated to no smearing, with no zero-point, thermal or entropy terms and no spin–orbit coupling. They hold for this slab and coverage, and the slab's size wasn't varied for this case.", "These are differences between minima. No barrier was calculated, nor any decomposition of the ligands, and each gas is the one written molecule, though some would condense or form larger ones."], "doubts": ["Some of these results are doubtful; see the notes after them."], "values": [{"quantity": "energy to take up the last ligand", "definition": "[the surface with 1 N₂H₄ on its Hf atom] + N₂H₄ → [the surface with 2 N₂H₄ on its Hf atom]", "eV": {"r²SCAN+rVV10": -1.49, "HSE06-D3(BJ)": -1.44, "rev-vdW-DF2": -1.38, "RPBE": -0.87, "ωB97M-V": -1.47}, "agreement": "The 4 methods with dispersion agree on the sign, and span 0.11 eV, or 7% of r²SCAN+rVV10's value. RPBE, without dispersion, has the same sign as r²SCAN+rVV10."}, {"quantity": "energy for the atom to leave with its ligands", "definition": "[the surface with 2 N₂H₄ on its Hf atom] → [the surface without its Hf atom and 4 F] + HfF₄(N₂H₄)₂", "eV": {"r²SCAN+rVV10": 3.98, "HSE06-D3(BJ)": 3.59, "rev-vdW-DF2": 3.02, "RPBE": 0.39, "ωB97M-V": 4.07}, "agreement": "The 4 methods with dispersion agree on the sign, and span 1.05 eV, or 26% of r²SCAN+rVV10's value. RPBE, without dispersion, has the same sign as r²SCAN+rVV10."}, {"quantity": "energy for the atom to leave as its plain halide", "definition": "[the starting surface] → [the surface without its Hf atom and 4 F] + HfF₄", "eV": {"r²SCAN+rVV10": 2.78, "HSE06-D3(BJ)": 2.59, "rev-vdW-DF2": 2.19, "RPBE": 1.03, "ωB97M-V": 2.87}, "agreement": "The 4 methods with dispersion agree on the sign, and span 0.68 eV, or 24% of r²SCAN+rVV10's value. RPBE, without dispersion, has the same sign as r²SCAN+rVV10."}, {"quantity": "energy of the whole removal from this site", "definition": "[the starting surface] + 2 N₂H₄ → [the surface without its Hf atom and 4 F] + HfF₄(N₂H₄)₂", "eV": {"r²SCAN+rVV10": 0.41, "HSE06-D3(BJ)": 0.43, "rev-vdW-DF2": 0.12, "RPBE": -0.3, "ωB97M-V": 0.56}, "agreement": "The 4 methods with dispersion agree on the sign, and span 0.44 eV, or 107% of r²SCAN+rVV10's value. RPBE, without dispersion, has the opposite sign to r²SCAN+rVV10."}], "notes": ["With 1 N₂H₄, 1 of the surface's own O has changed site. That state's energy includes this, on which the methods can differ much.", "With 1 N₂H₄, the Hf atom has moved 6.4 Å from its place in the rebuilt surface.", "With 2 N₂H₄, 1 of the surface's own O has changed site. That state's energy includes this, on which the methods can differ much.", "With 2 N₂H₄, the Hf atom has moved 6.4 Å from its place in the rebuilt surface."], "states": {"about": "All of these are r²SCAN+rVV10's, unless a key names another method. An atom's number is its place in the cell, and a bonded neighbour is any atom within about 1.3 times the sum of the covalent radii. A slab's gap and edges are those of the whole thin slab at its k-points, surface states and underside included, so they aren't the material's own. Where a molecule has no bound empty level, its LUMO is a state of its box. The dipole is the whole cell's, and is positive where its positive end is on top. Numbers differ from state to state. Positions are those of the reacting atom, its ligands and their bonded neighbours, or of the atoms around a vacancy, with the vacuum along +z.", "each": [{"state": "the starting surface", "formula": "Hf₃₆O₄₈F₄₈", "other_starts_relaxed_by_dft_lie_higher_by_eV": [0.22, 0.35, 0.62, 0.67, 0.68, 0.76, 0.77, 0.9, 1.19], "bonded_neighbours_Å": {"Hf112": "F127 1.88, F131 1.89, F95 1.89, F125 2.19, F130 2.20, F128 2.22"}, "bonds_that_tie_it_to_the_surface_Å": {"Hf112": [2.19, 2.2, 2.22]}, "bader_charges_e": {"Hf112": 2.85}, "gap_eV": {"r²SCAN+rVV10": 5.09, "HSE06-D3(BJ)": 6.27}, "band_edges_from_the_vacuum_eV": {"r²SCAN+rVV10": {"highest_filled": -9.91, "lowest_empty": -4.83}, "HSE06-D3(BJ)": {"highest_filled": -10.78, "lowest_empty": -4.51}}, "dipole_e_Å": -0.24, "positions_Å": "F95 0.26 -3.77 18.75; Hf112 -0.50 -2.18 18.07; F125 -1.22 -0.74 16.59; F127 -1.98 -1.86 19.19; F128 0.85 -2.43 16.33; F130 -1.84 -3.41 16.84; F131 0.70 -0.86 18.68"}, {"state": "the surface with 1 N₂H₄ on its Hf atom", "formula": "Hf₃₆N₂H₄O₄₈F₄₈", "other_starts_relaxed_by_dft_lie_higher_by_eV": [0.63, 0.69, 0.9, 1.13, 1.52, 1.74, 1.81, 1.82, 1.82], "bonded_neighbours_Å": {"Hf112": "F100 1.90, F132 2.04, F124 2.08, F122 2.09, F127 2.10, N134 2.30, N133 2.31, O109 2.52"}, "bonds_that_tie_it_to_the_surface_Å": {"Hf112": [2.04, 2.08, 2.09, 2.1, 2.52]}, "ligands'_bonds_to_metal_atoms_Å": ["N₂H₄: N133–Hf112 2.31, N134–Hf112 2.30"], "rise_from_its_starting_place_Å": -0.74, "bader_charges_e": {"Hf112": 2.8, "N133": -0.78, "sum over the ligands": 0.24}, "gap_eV": {"r²SCAN+rVV10": 5.1, "HSE06-D3(BJ)": 6.29}, "dipole_e_Å": 1.2}, {"state": "the surface with 2 N₂H₄ on its Hf atom", "formula": "Hf₃₆N₄H₈O₄₈F₄₈", "other_starts_relaxed_by_dft_lie_higher_by_eV": [0.27, 0.38, 0.39, 0.44, 0.44, 1.36, 1.51, 1.72, 1.72], "bonded_neighbours_Å": {"Hf112": "F100 1.92, F124 2.08, F132 2.10, F127 2.11, F122 2.20, N133 2.26, N134 2.33, N139 2.37"}, "bonds_that_tie_it_to_the_surface_Å": {"Hf112": [2.08, 2.1, 2.11, 2.2]}, "ligands'_bonds_to_metal_atoms_Å": ["N₂H₄: N133–Hf112 2.26, N134–Hf112 2.33", "N₂H₄: N139–Hf112 2.37"], "rise_from_its_starting_place_Å": -0.49, "bader_charges_e": {"Hf112": 2.79, "N133": -0.81, "N139": -0.78, "sum over the ligands": 0.38}, "gap_eV": {"r²SCAN+rVV10": 4.69, "HSE06-D3(BJ)": 5.88}, "band_edges_from_the_vacuum_eV": {"r²SCAN+rVV10": {"highest_filled": -7.03, "lowest_empty": -2.34}, "HSE06-D3(BJ)": {"highest_filled": -7.9, "lowest_empty": -2.02}}, "dipole_e_Å": 1.53, "positions_Å": "F100 -6.13 1.76 19.37; Hf112 -5.44 1.81 17.58; F122 -4.18 3.00 16.22; F124 -6.77 3.11 16.66; F127 -4.37 0.68 16.16; F132 -6.95 0.47 16.99; N133 -3.46 1.24 18.50; N134 -4.28 0.04 18.56; H135 -3.15 1.56 19.42; H136 -2.65 1.06 17.90; H137 -4.46 -0.22 19.52; H138 -3.82 -0.71 18.05; N139 -4.95 3.96 18.45; N140 -3.55 4.25 18.66; H141 -5.41 4.01 19.35; H142 -5.38 4.65 17.84; H143 -3.45 5.24 18.84; H144 -3.09 4.09 17.77"}, {"state": "N₂H₄", "formula": "N₂H₄", "other_starts_relaxed_by_dft_lie_higher_by_eV": [0.12], "bader_charges_e": {"N1": -0.69}}, {"state": "the surface without its Hf atom and 4 F", "formula": "Hf₃₅O₄₈F₄₄", "other_starts_relaxed_by_dft_lie_higher_by_eV": [0.29, 0.32, 0.35, 0.35, 0.69, 0.93, 1.0, 1.0, 1.02, 1.18], "bonded_neighbours_Å": {"F124": "Hf105 1.89", "F126": "Hf111 1.89", "F121": "Hf103 1.89", "Hf105": "F124 1.89, F100 2.22, O93 2.11, O110 2.14, O88 2.18, O86 2.21, O80 2.23", "F123": "Hf106 1.90", "Hf112": "F127 1.87, F116 2.10, F99 2.22, F113 2.43, O85 2.05, O110 2.12, O88 2.14", "Hf106": "F123 1.90, F119 2.18, O89 2.10, O108 2.12, O85 2.14, O91 2.23, O79 2.27"}, "gap_eV": {"r²SCAN+rVV10": 5.04, "HSE06-D3(BJ)": 6.23}, "dipole_e_Å": -0.01, "positions_Å": "Hf105 -3.50 9.35 14.50; Hf106 2.61 13.06 14.53; Hf112 -0.61 10.79 15.18; F121 -6.46 10.78 16.63; F123 2.82 12.85 16.41; F124 -3.72 9.42 16.38; F126 -7.11 7.24 16.94"}, {"state": "HfF₄(N₂H₄)₂", "formula": "HfN₄H₈F₄", "other_starts_relaxed_by_dft_lie_higher_by_eV": [0.1], "bonded_neighbours_Å": {"Hf1": "F2 1.91, F3 1.92, F5 1.96, F4 1.96, N12 2.38, N6 2.43"}, "bader_charges_e": {"Hf1": 2.79, "F2": -0.72, "F3": -0.73, "F4": -0.75, "F5": -0.75, "N6": -0.77, "N12": -0.8}, "homo_lumo_gap_eV": {"r²SCAN+rVV10": 5.99, "HSE06-D3(BJ)": 6.59}, "positions_Å": "Hf1 7.83 8.17 8.45; F2 6.20 8.55 9.38; F3 8.12 6.28 8.63; F4 9.14 8.81 9.77; F5 7.24 8.20 6.59; N6 9.94 8.04 7.26; N7 10.87 9.08 7.61; H8 9.74 8.12 6.27; H9 10.31 7.11 7.43; H10 10.85 9.12 8.63; H11 11.81 8.83 7.32; N12 8.17 10.46 7.89; N13 7.35 11.01 6.84; H14 8.00 11.00 8.74; H15 9.17 10.52 7.69; H16 7.89 11.70 6.32; H17 7.12 10.24 6.23"}, {"state": "HfF₄", "formula": "HfF₄", "bonded_neighbours_Å": {"Hf1": "F5 1.89, F2 1.89, F4 1.89, F3 1.89"}, "bader_charges_e": {"Hf1": 2.78, "F5": -0.69}}]}, "notes_on_the_results": {"doubts": ["In the surface with 1 N₂H₄ on its Hf atom, 4 atoms that lay over 6 Å from the site have moved by over 0.9 Å, so its energy includes a wider rearrangement, and may depend on the cell.", "In the surface with 2 N₂H₄ on its Hf atom, 4 atoms that lay over 6 Å from the site have moved by over 0.9 Å, so its energy includes a wider rearrangement, and may depend on the cell."]}, "run_times": ["r²SCAN+rVV10 relaxation in our DFT code, with the learned potential PET-MAD choosing the steps, 46 runs (127 to 144 atoms): 49 to 476 s each on 16 vCPUs (AMD EPYC, AMD EPYC 9755, Intel Xeon).", "r²SCAN+rVV10 single point in our DFT code, with a search for lower electronic states, 46 runs (127 to 144 atoms): 107 to 551 s each on 16 vCPUs (AMD EPYC, AMD EPYC 9755, Intel Xeon, Intel Xeon 6975P-C).", "search for low forms with the learned potential PET-MAD and D3(BJ), 12 runs (127 to 144 atoms): 984 to 7,821 s each on 16 vCPUs (AMD EPYC, Intel Xeon).", "search for low forms with the learned potential PET-MAD and D3(BJ), 2 runs (132 atoms): 2,645 to 3,143 s each on 32 vCPUs (AMD EPYC).", "rev-vdW-DF2 single point in our DFT code, with a search for lower electronic states, 5 runs (127 to 144 atoms): 71 to 171 s each on 16 vCPUs (AMD EPYC, AMD EPYC 9755).", "RPBE single point in our DFT code, with a search for lower electronic states, 5 runs (127 to 144 atoms): 51 to 210 s each on 16 vCPUs (AMD EPYC, AMD EPYC 9755).", "HSE06-D3(BJ) single point in our DFT code, with a search for lower electronic states, 5 runs (127 to 144 atoms): 23 to 26 s each on one H100.", "ωB97M-V single point in our DFT code, with a search for lower electronic states, 5 runs (127 to 144 atoms): 56 to 73 s each on one H100.", "search for a molecule's low forms with the learned potential OrbMol-v2, 3 runs (5 to 17 atoms): 16 to 71 s each on 8 vCPUs (AMD EPYC, Intel Xeon).", "r²SCAN+rVV10 relaxation of a molecule in our DFT code, with the learned potential OrbMol-v2 choosing the steps, 5 runs (5 to 17 atoms): 21 to 75 s each on 16 vCPUs (AMD EPYC, Intel Xeon).", "r²SCAN+rVV10 single point of a molecule in our DFT code, with a search for lower electronic states, 3 runs (5 to 6 atoms): 27 to 57 s each on 8 vCPUs (AMD EPYC).", "rev-vdW-DF2 single point of a molecule in our DFT code, with a search for lower electronic states, 2 runs (5 to 6 atoms): 22 to 45 s each on 8 vCPUs (AMD EPYC).", "RPBE single point of a molecule in our DFT code, with a search for lower electronic states, 2 runs (5 to 6 atoms): 11 to 24 s each on 8 vCPUs (AMD EPYC).", "HSE06-D3(BJ) single point of a molecule in our DFT code, with a search for lower electronic states (6 atoms): 21 s on 8 vCPUs (AMD EPYC).", "ωB97M-V single point of a molecule in our DFT code, with a search for lower electronic states (6 atoms): 74 s on 8 vCPUs (AMD EPYC).", "r²SCAN+rVV10 single point of a molecule in our DFT code, with a search for lower electronic states, 2 runs (17 atoms): 48 to 71 s each on 16 vCPUs (AMD EPYC, AMD EPYC 9755).", "rev-vdW-DF2 single point of a molecule in our DFT code, with a search for lower electronic states (17 atoms): 50 s on 16 vCPUs (AMD EPYC 9755).", "RPBE single point of a molecule in our DFT code, with a search for lower electronic states (17 atoms): 24 s on 16 vCPUs (AMD EPYC 9755).", "HSE06-D3(BJ) single point of a molecule in our DFT code, with a search for lower electronic states (17 atoms): 11 s on one H100.", "ωB97M-V single point of a molecule in our DFT code, with a search for lower electronic states, 2 runs (5 to 17 atoms): 17 to 30 s each on one H100.", "HSE06-D3(BJ) single point of a molecule in our DFT code, with a search for lower electronic states (5 atoms): 11 s on one H200."]}